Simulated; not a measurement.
{"material": "amorphous SiO₂/largely crystalline HfO₂ with an oxide layer of 75% Rb and 25% Ta", "family": "dipole layers between amorphous silica and largely crystalline hafnia", "design": {"dopant": "Ta", "codopant": "Rb", "share": 75}, "added_cations_1e14_per_cm2": {"Rb": 5.44, "Ta": 1.81}, "method": "Learned potentials made this structure. NEP89 quenched the two films, and PET-MAD relaxed them, and then, with every mass set to 25 u, melted the middle of the stack at 5000 K, held it at 3200 K for 4.5 ps, cooled it to 1400 K in 9 ps and then to 100 K, and relaxed it. r²SCAN at 500 eV (PAW, Γ point, dipole correction) then relaxed it for up to 12 steps, towards 0.12 eV/Å. Atoms tagged 0 stayed where the potentials put them, and those tagged 2 moved as one body. The undoped stacks' and crystalline oxides' values were calculated beforehand in the DFT code, with the same PAW files. A threshold shift is the vacuum step of a blank, which is the same stack with a layer of HfO₂, less this stack's.", "check_against_measurements": "This method missed its check: for six elements, differences between mean shifts were 0.32 V off, where 0.25 was allowed and predicting no change gives 0.44. That supports a large change's direction, and not its size. The other quantities are unchecked. No measured shift was compared for Rb.", "limits": "There is no silicon channel, gate metal or fixed charge, and the layer was put at the interface by hand. The potentials have no explicit long-range electrostatics. PET-MAD's energies favour large dipoles more than r²SCAN's do, so it probably exaggerates differences between layers. The slab's free faces can set its gap. The melt's height is fixed by an assumed volume for each oxide, which the added thickness mostly repeats.", "note": "This is one small glass. Its step scatters from glass to glass by 0.6 to 1.2 V, depending on the layer, so only the mean of many is a prediction. A state's shares are as the DFT code divides it among the atoms, and another division would give other shares.", "zero_of_the_shifts": "The blank only adds HfO₂ to HfO₂, which should shift nothing, yet its vacuum step lies 0.26 ± 0.05 V from that of the stack with no layer, for an unknown cause. So the zero of these shifts is unsure by about that much, and those from the blank were mostly more negative than the measured ones.", "threshold_shift_of_all_cells_V": {"mean": -1.514, "standard_error": 0.102, "cells": 122, "mean_from_the_stack_with_no_layer": -1.242}, "r2SCAN": {"vacuum_step_hafnia_less_silica_eV": 2.448, "slab_gap_eV": 1.738, "highest_filled_state_shares": {"Si": 0.0, "O": 0.95, "Hf": 0.03, "Rb": 0.01, "Ta": 0.01}, "lowest_empty_state_shares": {"Si": 0.3, "O": 0.66, "Hf": 0.0, "Rb": 0.05, "Ta": 0.0}, "threshold_shift_V": -3.696, "largest_force_left_eV_per_angstrom": 1.132, "dopants": {"Rb": {"effective_coordination_number": 4.93, "oxygen_bond_angstrom": 2.817, "share_of_its_oxygens_on_Si": 0.48, "share_of_its_oxygens_on_Hf": 0.48}, "Ta": {"effective_coordination_number": 4.89, "oxygen_bond_angstrom": 1.93, "share_of_its_oxygens_on_Si": 0.2, "share_of_its_oxygens_on_Hf": 0.7}}, "Si_O_Si_bridges": 47, "oxygens_on_one_Si": 3, "O_O_bonds": 0}, "structure_from_the_learned_potentials": {"cell_angstrom": [10.5, 10.5, 29.0], "elements": "Si O O O O O O Si O Si O O Si O Si Si O O O O O O O Si O Si Si Si O Si O O Si O Si O O O Si Si O O O O O O Si Si O O O O O O Si Si O O O O O Si Si O O O O Si O Si O Si Hf O O Hf O O Hf Hf Hf O O Hf O O Hf O O O O O O Hf Hf O O Hf O O O O O O O O Hf O O Hf O O Hf Hf O O Hf O O O O O O Hf O Hf O O O Hf O O O Hf Hf Hf Hf O O O O O Hf Hf O O Rb Rb Rb O O O Rb Rb Rb Ta O O Ta O", "tags": "1110101010101110100110010101011000111110100101100001110011010011010000012111122211122211212122121112111211122212212212112221211112122121212122221111111111111111", "positions_angstrom": [[7.334, 4.064, 11.751], [2.585, 10.205, 11.105], [0.428, 5.269, 13.681], [4.388, 4.452, 5.899], [2.381, 7.492, 11.3], [7.135, 4.186, 5.832], [2.058, 2.271, 11.59], [8.097, 5.47, 6.207], [6.93, 2.492, 11.951], [2.338, 1.19, 5.643], [6.39, 1.293, 9.647], [5.652, 2.505, 7.276], [5.57, 7.348, 9.462], [7.03, 6.624, 9.635], [10.014, 5.119, 12.45], [0.326, 8.301, 8.268], [8.184, 8.6, 11.406], [5.387, 7.601, 7.877], [7.51, 8.94, 6.81], [6.518, 10.416, 12.023], [3.952, 6.078, 12.669], [2.685, 3.723, 7.611], [7.8, 0.941, 7.4], [1.437, 3.565, 10.796], [9.202, 10.196, 5.255], [6.105, 1.277, 11.27], [0.176, 9.542, 5.586], [3.292, 6.162, 11.203], [9.549, 5.746, 5.506], [3.115, 1.224, 10.935], [9.733, 6.448, 11.478], [5.148, 8.707, 5.615], [6.307, 1.23, 8.048], [0.181, 9.492, 7.2], [1.76, 8.856, 10.751], [6.169, 5.092, 12.146], [9.599, 8.043, 9.282], [4.375, 6.417, 10.013], [7.329, 5.204, 8.961], [5.132, 10.328, 5.871], [8.546, 4.419, 12.724], [1.743, 5.409, 5.671], [5.978, 4.854, 8.113], [2.48, 4.808, 10.768], [0.517, 6.892, 7.478], [3.328, 1.653, 9.362], [5.509, 6.203, 13.16], [0.481, 6.482, 5.904], [0.49, 7.967, 5.118], [2.345, 2.781, 5.186], [3.814, 0.568, 5.326], [5.712, 8.678, 10.362], [1.634, 8.721, 9.132], [0.026, 3.981, 11.346], [2.765, 4.144, 6.041], [6.256, 7.944, 6.546], [7.683, 4.156, 10.126], [6.05, 7.733, 12.789], [8.501, 5.274, 7.783], [4.541, 1.466, 11.612], [6.557, 0.323, 5.208], [7.849, 10.387, 6.139], [6.632, 8.82, 11.731], [0.265, 8.946, 11.388], [1.267, 0.123, 5.014], [1.066, 2.888, 9.303], [5.297, 0.058, 7.497], [2.272, 2.344, 8.356], [1.971, 1.234, 7.227], [5.749, 4.013, 6.722], [7.004, 6.656, 5.927], [9.544, 7.934, 10.927], [10.053, 2.275, 23.551], [4.663, 0.478, 20.227], [9.933, 4.036, 20.052], [0.498, 5.784, 19.759], [9.737, 9.394, 18.173], [3.655, 4.024, 23.978], [2.213, 7.523, 22.456], [4.804, 5.772, 23.544], [3.262, 3.91, 18.62], [7.203, 9.38, 18.354], [7.23, 7.518, 20.327], [10.051, 5.774, 23.56], [6.053, 5.773, 21.959], [6.095, 0.522, 23.925], [0.527, 2.329, 19.816], [1.969, 3.985, 20.279], [8.904, 7.526, 23.986], [4.454, 9.381, 18.276], [8.907, 0.531, 23.986], [1.963, 0.5, 20.343], [8.904, 4.023, 23.981], [4.802, 9.27, 23.55], [0.558, 9.257, 19.784], [0.803, 9.268, 21.974], [7.229, 4.21, 20.185], [8.364, 3.944, 18.512], [9.649, 2.378, 18.203], [0.846, 4.026, 23.924], [9.924, 7.547, 19.88], [4.056, 4.219, 16.579], [9.967, 0.566, 20.044], [3.331, 9.271, 22.162], [1.87, 5.752, 18.28], [1.975, 9.263, 18.315], [3.286, 7.562, 18.546], [8.582, 2.276, 22.162], [0.847, 0.525, 23.924], [7.468, 7.525, 22.453], [7.135, 2.173, 18.439], [3.655, 7.523, 23.977], [10.054, 9.274, 23.561], [5.866, 5.9, 19.884], [8.582, 9.277, 22.175], [3.327, 5.773, 22.161], [8.483, 0.562, 18.595], [0.81, 2.274, 21.969], [6.855, 4.438, 17.062], [7.213, 0.495, 20.353], [0.801, 5.778, 21.972], [3.334, 2.272, 22.168], [6.096, 4.029, 23.925], [5.763, 2.199, 19.874], [3.656, 0.521, 23.981], [5.863, 9.269, 19.841], [1.909, 2.2, 18.303], [4.695, 3.918, 20.095], [4.389, 2.1, 18.294], [7.469, 0.526, 22.458], [1.934, 7.518, 20.28], [8.58, 5.776, 22.171], [6.095, 7.519, 23.92], [8.464, 7.629, 18.343], [7.466, 4.026, 22.452], [3.218, 0.468, 18.788], [4.802, 2.273, 23.557], [9.352, 5.715, 18.247], [6.056, 2.279, 21.974], [4.38, 5.67, 18.534], [0.845, 7.525, 23.934], [6.056, 9.269, 21.967], [2.217, 4.022, 22.452], [2.218, 0.522, 22.453], [4.643, 7.586, 20.093], [8.413, 0.603, 16.508], [5.902, 8.935, 15.788], [6.071, 2.136, 15.878], [9.73, 0.756, 12.688], [4.069, 7.158, 16.629], [8.187, 9.609, 14.149], [6.568, 6.68, 18.044], [0.648, 2.361, 15.855], [1.285, 7.0, 15.561], [9.778, 2.803, 7.161], [5.311, 5.598, 16.674], [8.806, 7.827, 16.35], [5.702, 5.925, 14.713], [9.186, 9.592, 15.659], [0.363, 10.04, 15.083]]}, "structure_after_r2SCAN": {"cell_angstrom": [10.5, 10.5, 29.0], "elements": "Si O O O O O O Si O Si O O Si O Si Si O O O O O O O Si O Si Si Si O Si O O Si O Si O O O Si Si O O O O O O Si Si O O O O O O Si Si O O O O O Si Si O O O O Si O Si O Si Hf O O Hf O O Hf Hf Hf O O Hf O O Hf O O O O O O Hf Hf O O Hf O O O O O O O O Hf O O Hf O O Hf Hf O O Hf O O O O O O Hf O Hf O O O Hf O O O Hf Hf Hf Hf O O O O O Hf Hf O O Rb Rb Rb O O O Rb Rb Rb Ta O O Ta O", "tags": "1110101010101110100110010101011000111110100101100001110011010011010000012111122211122211212122121112111211122212212212112221211112122121212122221111111111111111", "positions_angstrom": [[7.319, 4.085, 11.695], [2.53, 10.346, 11.102], [0.675, 5.089, 13.244], [4.388, 4.452, 5.899], [2.405, 7.634, 11.342], [7.135, 4.186, 5.832], [2.082, 2.453, 11.599], [8.097, 5.47, 6.207], [7.004, 2.499, 11.888], [2.338, 1.19, 5.643], [6.425, 1.337, 9.636], [5.652, 2.505, 7.276], [5.603, 7.519, 9.534], [7.034, 6.692, 9.627], [10.005, 5.159, 12.229], [0.326, 8.301, 8.268], [8.172, 8.755, 11.292], [5.387, 7.601, 7.877], [7.51, 8.94, 6.81], [6.453, 10.514, 12.073], [3.792, 5.862, 12.557], [2.685, 3.723, 7.611], [7.8, 0.941, 7.4], [1.403, 3.691, 10.756], [9.202, 10.196, 5.255], [6.091, 1.311, 11.262], [0.176, 9.542, 5.586], [3.223, 6.248, 11.102], [9.549, 5.746, 5.506], [3.104, 1.354, 10.94], [9.681, 6.569, 11.445], [5.148, 8.707, 5.615], [6.307, 1.23, 8.048], [0.181, 9.492, 7.2], [1.756, 8.959, 10.743], [6.066, 5.008, 11.985], [9.584, 8.079, 9.246], [4.365, 6.565, 9.992], [7.298, 5.287, 8.947], [5.132, 10.328, 5.871], [8.549, 4.509, 12.625], [1.743, 5.409, 5.671], [5.978, 4.854, 8.113], [2.361, 4.975, 10.495], [0.517, 6.892, 7.478], [3.351, 1.678, 9.351], [5.347, 6.088, 12.998], [0.481, 6.482, 5.904], [0.49, 7.967, 5.118], [2.345, 2.781, 5.186], [3.814, 0.568, 5.326], [5.812, 8.797, 10.448], [1.63, 8.744, 9.128], [-0.116, 4.085, 10.995], [2.765, 4.144, 6.041], [6.256, 7.944, 6.546], [7.683, 4.207, 10.078], [5.826, 7.582, 12.612], [8.501, 5.274, 7.783], [4.54, 1.614, 11.586], [6.557, 0.323, 5.208], [7.849, 10.387, 6.139], [6.761, 8.874, 12.091], [0.242, 9.057, 11.327], [1.267, 0.123, 5.014], [1.125, 2.845, 9.335], [5.297, 0.058, 7.497], [2.272, 2.344, 8.356], [1.971, 1.234, 7.227], [5.749, 4.013, 6.722], [7.004, 6.656, 5.927], [9.506, 8.051, 10.886], [9.681, 2.059, 23.155], [4.292, 0.264, 19.871], [9.532, 3.788, 19.652], [0.105, 5.55, 19.393], [9.316, 9.138, 17.599], [3.283, 3.808, 23.581], [1.841, 7.307, 22.06], [4.432, 5.556, 23.148], [2.872, 3.674, 18.248], [6.798, 9.154, 17.934], [6.867, 7.298, 19.909], [9.679, 5.559, 23.163], [5.681, 5.557, 21.563], [5.723, 0.306, 23.529], [0.143, 2.093, 19.442], [1.562, 3.766, 19.874], [8.531, 7.31, 23.59], [4.057, 9.145, 17.937], [8.535, 0.315, 23.589], [1.555, 0.283, 19.95], [8.532, 3.807, 23.585], [4.43, 9.054, 23.153], [0.179, 9.036, 19.375], [0.431, 9.052, 21.578], [6.832, 3.95, 19.79], [7.992, 3.699, 18.132], [9.274, 2.12, 17.774], [0.474, 3.81, 23.528], [9.544, 7.358, 19.465], [3.665, 4.007, 16.226], [9.567, 0.297, 19.584], [2.959, 9.055, 21.766], [1.454, 5.534, 17.913], [1.577, 9.076, 17.896], [2.898, 7.337, 18.224], [8.21, 2.06, 21.766], [0.475, 0.309, 23.528], [7.096, 7.309, 22.056], [6.764, 1.926, 18.013], [3.283, 7.307, 23.58], [9.682, 9.058, 23.165], [5.457, 5.647, 19.527], [8.209, 9.061, 21.779], [2.955, 5.557, 21.764], [8.075, 0.324, 18.178], [0.438, 2.058, 21.572], [6.472, 4.215, 16.736], [6.85, 0.272, 19.925], [0.429, 5.562, 21.576], [2.962, 2.056, 21.771], [5.724, 3.814, 23.528], [5.405, 1.978, 19.485], [3.284, 0.305, 23.584], [5.483, 9.042, 19.476], [1.537, 1.968, 17.933], [4.305, 3.682, 19.697], [4.022, 1.856, 17.902], [7.097, 0.31, 22.061], [1.547, 7.323, 19.87], [8.208, 5.56, 21.775], [5.723, 7.303, 23.524], [8.038, 7.372, 18.017], [7.094, 3.81, 22.056], [2.859, 0.251, 18.452], [4.43, 2.057, 23.16], [8.957, 5.494, 17.871], [5.684, 2.063, 21.578], [3.944, 5.464, 18.2], [0.473, 7.309, 23.538], [5.684, 9.053, 21.571], [1.845, 3.807, 22.055], [1.846, 0.306, 22.057], [4.272, 7.362, 19.741], [7.971, 0.323, 15.968], [5.272, 8.848, 15.537], [5.61, 1.988, 15.539], [9.371, 0.705, 12.651], [3.656, 6.935, 16.265], [7.562, 9.116, 13.676], [6.13, 6.464, 17.694], [0.33, 1.653, 15.645], [0.812, 6.68, 15.419], [9.308, 2.767, 8.486], [4.92, 5.399, 16.383], [8.216, 7.468, 15.944], [5.525, 5.724, 14.514], [8.625, 9.187, 15.318], [-0.235, 9.489, 14.636]]}, "run_times": ["melt and quench of 2 cells with the learned potential PET-MAD, 64 runs (160 atoms): 2,483 to 6,581 s each on 4 vCPUs (AMD EPYC, Intel Xeon).", "r²SCAN relaxation, 122 runs (160 atoms): 119 to 1,539 s each on 16 vCPUs (AMD EPYC, Intel Xeon).", "HSE06 single point, 3 runs (160 atoms): 380 to 467 s each on 16 vCPUs (AMD EPYC)."]}